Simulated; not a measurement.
{"formula": "MnCrVS4", "space_group": "Cm", "property": "altermagnetism and spin splitting", "method": {"name": "r²SCAN", "program": "dft", "known_error": "Its classing of a given order agreed with a second analysis for all 137 antiferromagnets in our tests, so it is as sure as the calculated order and structure."}, "notes": ["These values belong to the calculated collinear order, which may well not be the real one, and another order would have others.", "In the calculated order, spins are opposed in all of the Mn–V pairs at 2.95 Å and in all of the Cr–V pairs at 2.95 Å. The real crystal's pattern can be another.", "The remaining notes are on the crystal's structure and ground state.", "r²SCAN can give a metal moments that are too large, or that the real one lacks, and can choose the wrong order."], "caution": "The crystal's structure or ground state is in some doubt; see the notes after the results.", "values": {"is_altermagnet": false, "largest_spin_moment_within_a_sphere_μB": 3.68}, "structure": {"cell": {"a": 12.707, "b": 3.452, "c": 6.1, "beta": 117.37}, "sites": [["Mn", "2a", 0, 0, 0], ["Cr", "2a", 0.4785, 0, 0.4391], ["V", "2a", 0.7397, 0, 0.7146], ["S", "2a", 0.1026, 0, 0.7392], ["S", "2a", 0.3683, 0, 0.6805], ["S", "2a", 0.6149, 0, 0.2719], ["S", "2a", 0.8628, 0, 0.1707]], "relaxed_in": "r²SCAN", "starting_structure": "a calculated one from the Open Quantum Materials Database"}, "ground_state": {"method": "r²SCAN", "program": "dft", "energy_above_hull_meV_per_atom": 62, "magnetic_order": "antiferromagnetic"}, "notes_on_the_results": {"notes": ["It isn't an altermagnet, since a translation takes one spin's atoms to the other's, which makes the two spins' bands the same at every k-point. None of the orders that were searched is one.", "The remaining notes are on the crystal's structure and ground state.", "In its magnetic order, a distortion strains the crystal by up to 2.2% and shifts atoms by up to 0.07 Å, which is averaged out in the structure that is given.", "The ground state's bands, in r²SCAN, touch or overlap only slightly, and that functional can close a real gap."]}}